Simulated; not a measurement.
{"series": "The residual resistivity of RhAl (CsCl type) with H between the sites", "what_changes": "their number", "about": "These values are gathered from the members' own records, and the series may have further members that aren't given here. A pair of members is compared in the methods that have both. The methods disagree on it if two put it in opposite orders, each by more than any stated margin, and it's otherwise too close to tell if one is within that margin. Signs are counted likewise. A percentage is null where the mean size is within the margin. Agreement between methods doesn't show that they're right.", "quantities": [{"quantity": "the residual resistivity, in µΩ·cm", "methods_and_checks": ["The Kubo–Greenwood formula on plane-wave DFT in VASP, with our own extrapolation from an added scattering rate η to none, in three random supercells of about 200 sites, with their atoms at rest after relaxations by a learned potential and then PBEsol. That potential alone chose the place between the sites. The cells' scatter leaves a value unsure by several per cent or more, in all the methods alike, so close members' order is unsure. We didn't calculate whether a crystal would hold so much disorder. We compared about 680 of our results with about 3 defects for each 100 sites, in PBEsol, with the dilute limit by another method and program, which they needn't match exactly. In hosts with ample carriers, about 530 defects with no spin gave a median of 0.99 times that limit, with four fifths between 0.78 and 1.22 times, and all between 0.3 and 2.5. Another 70 weak scatterers, whose limit is under 5 µΩ·cm, gave 0.8 to 2.3 times, and 34 that were run with spin 0.2 to 1.9. In semimetals and other hosts with few carriers, 46 gave 0.1 to 3.3 times. That leaves out the cases that we call unresolved and ten whose guests lay in another place, and no larger amount was compared. The functionals share these errors, so their spread is no bound on them. This method narrowly passed its lab check on crystals. r²SCAN (or PBEsol, for three with moments) was off by a factor of 1.32 on average, where our limit for passing is 1.35, against the measured residual resistivities of 21 crystals with 2 to 26% of vacancies or solutes. It gave 0.6 to 1.3 times the measured value, but 3.5 times for one nitride whose perfect crystal is unstable. It put in the right order all ten pairs that differ only in amount, and whose measured values differ by over 20%. None had interstitials or exchanged atoms, and none was of NiAl, TiN, Ru, Mo, Rh or Ir."], "members": [{"member": "2.8 for each 100 of all its sites", "r²SCAN": 15.1, "PBEsol": 14.7, "LDA": 14.6}, {"member": "6.1 for each 100 of all its sites", "r²SCAN": 26.2, "PBEsol": 25.0, "LDA": 24.5}, {"member": "11.8 for each 100 of all its sites", "r²SCAN": 46.4, "PBEsol": 45.8, "LDA": 45.4}], "agreement": {"margin": 2.0, "all methods": {"on_each_member's_sign": {"agree": 3, "disagree": 0}, "on_each_pair's_order": {"agree": 3, "disagree": 0}}, "PBEsol against r²SCAN": {"on_each_member's_sign": {"agree": 3, "disagree": 0}, "on_each_pair's_order": {"agree": 3, "disagree": 0}, "mean_difference": -0.733, "mean_absolute_difference_as_percent_of_the_mean_size": 2.5, "mean_absolute_difference_in_changes_between_members_as_percent_of_their_mean_size": 2.6}, "LDA against r²SCAN": {"on_each_member's_sign": {"agree": 3, "disagree": 0}, "on_each_pair's_order": {"agree": 3, "disagree": 0}, "mean_difference": -1.07, "mean_absolute_difference_as_percent_of_the_mean_size": 3.6, "mean_absolute_difference_in_changes_between_members_as_percent_of_their_mean_size": 3.8}}}]}